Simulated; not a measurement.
{"formula": "Ca2Pt4AuGe3", "space_group": "P-4m2", "property": "orbital make-up of the electronic states", "method": {"name": "r²SCAN, with Löwdin's projections of the states", "program": "our DFT code", "known_error": "In our tests on 61 crystals, our DFT code and VASP agreed within 0.05 eV on a centre and 1 point on a share nine times in ten, but another choice of orbitals often changes a share by 10 to 60% of itself, and typically moves a centre by 0.1 eV, or by 0.3 for an early metal's d and 0.7 for a metal's p."}, "notes": ["Our DFT code projects the states on free atoms' orbitals, made orthogonal by Löwdin's method, and our own script averages over energy, so counts and shares are approximate.", "A shell's centre is the mean energy of the middle 80% of its filled states, over all its element's atoms, and its marks are the means around their 10% and 90% points. Its count includes its share of the bonds, so a formally empty shell has one too.", "Energies are from the Fermi level, and states are counted down to −12 eV, or −17 for Ge 4s and Ge 4p. A shell may have gaps between its marks, so its centre is a mean and needn't be a level. Weight in a distant band can pull a mark far out, and the centre too.", "Densities of states are of both spins, and are converged to about 5%, except beside narrow peaks and in dips. Those at the Fermi level are averaged over about 0.1 eV, so beside a steep edge they take in its tail.", "The rest of the states lies in shells that aren't named, such as most elements' outer s, or in no orbital, as between the atoms. Most metals' empty p shells aren't projected on, so their neighbours' counts and shares take in part of that weight.", "The empty d shell of Ca is projected on for the shares, and not for the counts.", "The d shell of Ca is wide enough to take in part of the neighbours' states, so its weight at the Fermi level can be too high.", "These states are calculated without spin–orbit coupling, which would split Au 5d and Pt 5d."], "values": {"filled_shells": {"Pt 5d": {"electrons_per_atom": 9.1, "centre_eV": -3.73, "lower_mark_eV": -5.8, "upper_mark_eV": -1.9}, "Au 5d": {"electrons_per_atom": 9.7, "centre_eV": -4.69, "lower_mark_eV": -6.0, "upper_mark_eV": -2.1}, "Ge 4s": {"electrons_per_atom": 1.6, "centre_eV": -9.23, "lower_mark_eV": -10.9, "upper_mark_eV": -2.4}, "Ge 4p": {"electrons_per_atom": 3.0, "centre_eV": -4.04, "lower_mark_eV": -6.5, "upper_mark_eV": -0.6}}, "states_at_the_fermi_level_per_eV_per_atom": 0.51, "mean_states_per_eV_per_atom_in_ranges_from_the_fermi_level": {"−1.5 to 0 eV": 0.38, "−0.3 to 0 eV": 0.5, "0 to 0.3 eV": 0.47, "0 to 1.5 eV": 0.43}, "shares_at_the_fermi_level_percent": {"Pt 5d": 38, "Ge 4p": 32, "Ca 3d": 11, "Ge 4s": 3, "Au 5d": 2, "the rest": 14}, "states_at_the_fermi_level_per_eV_per_atom_of_its_element": {"Ca 3d": 0.28, "Pt 5d": 0.48, "Au 5d": 0.12, "Ge 4s": 0.049, "Ge 4p": 0.55}}, "structure": {"cell": {"a": 4.181, "c": 10.899}, "sites": [["Ca", "2g", 0, 0.5, 0.2548], ["Pt", "1a", 0, 0, 0], ["Pt", "1b", 0.5, 0.5, 0], ["Pt", "2g", 0, 0.5, 0.6535], ["Au", "1c", 0.5, 0.5, 0.5], ["Ge", "1d", 0, 0, 0.5], ["Ge", "2g", 0, 0.5, 0.8715]], "relaxed_in": "r²SCAN", "starting_structure": "a calculated one from the Alexandria database"}, "ground_state": {"method": "r²SCAN", "program": "our DFT code", "energy_above_hull_meV_per_atom": 56, "magnetic_order": "none"}, "notes_on_the_results": {"notes": ["Within 1.5 eV of the Fermi level the density of states, per eV and atom and averaged over about 0.1 eV, is highest (0.55) at −0.10 eV. Within 1.5 eV of the Fermi level it is lowest (0.28) at −1.15 eV."]}, "run_times": {"this_property": ["Our DFT code, r²SCAN single point with density of states, 2 runs (10 atoms, 324 k-points, 1,536-point k-mesh for the density of states): 29 s each on 16 vCPUs (AMD EPYC).", "Of these, the runs added for the analysis of the shells (methods run: r²SCAN) used 7.7 vCPU-minutes.", "Of these, the runs added for the analysis of the Fermi level (methods run: r²SCAN) used 7.7 vCPU-minutes.", "A calculation may also rest on runs that weren't added for it."]}}